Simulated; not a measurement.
{"title": "The resistivity that dilute O adds to Al3Y", "method": "Plane-wave PAW DFT in our DFT code, at 570 eV with a Fermi–Dirac smearing of 0.1 eV. In a small cell of 72 sites, r²SCAN relaxed each defect from one or more shaken starts with no symmetry, and the lowest end was searched for lower electronic and magnetic states in each functional but LAK, which is run without spin, and only where r²SCAN finds no moment. A moment that gains under 0.01 eV is dropped. That form, and up to two within 0.2 eV of it, were then relaxed with their symmetry held in a large cell of 288 sites at the crystal's own lattice, which chose between them. The resistivity is that of a lone defect in the infinite metal, to all orders in the large cell's self-consistent potential (on 3×3×3 k-points), and is averaged over its equivalent sites and orientations. One at.% is one defect for each 100 of the crystal's atoms. At the Al site, a separate search in that small cell began with the guest in holes beside the empty site, or in the place of an unlike neighbour that had moved onto it. A few of its lowest new ends were further starts, and were ranked in the large cell too. One is taken if it's lower by about 0.02 eV or more. PBEsol, RPBE and LAK take the same structure, scaled to their own volume of the crystal. It's the cold, dilute limit, with no phonons, clusters or Kondo effect, and with no spin–orbit coupling unless that is named.", "our tests": "In our r²SCAN tests on about ten symmetric defects in six good metals, a denser mesh or a smearing of 0.04 eV changed the resistivity by at most 2%, and a cell of half the size by at most 4% (or 5% for one very weak scatterer). On 28 impurities' places, about twice as many fresh starts of the same kinds found nothing lower by more than about 0.01 eV, but other kinds of start often did. The functionals' spread is no bound on the error. Every guest between the sites also had a separate search, which began with it in a host atom's place. That found a lower form for about one in twelve, all in compounds, and their records give that form or tell of it. About half of all the guests between the sites also had a wider search in VASP, which led to a form lower than ours for about 4% of them, so some of the rest probably have one too. Where H, B, C, N, O, F, P, S, Cl or Ar stands for a host atom, it was also searched from farther off that site. That found a lower form or pair at about one site in five, as their records say. Other guests had that search only in a few roomy hosts. About 600 of the searched sites also had a wider search in VASP, which led to a still lower form or pair at about 4% of them, so some of the rest probably have one too.", "lab check": "This method passed its lab check on elemental metals. The main method differed from the measured residual resistivities of 67 solutes and vacancies, in 12 elemental metals, by 30% on average, where our limit for passing is 35%. The 6 vacancies were off by a factor of 1.6 on average (5 too high), and the 12 solutes in cobalt by a factor of 1.6 on average (11 too low). The worst was a magnetic solute, too low by a factor of 4.9 in r²SCAN, but within a quarter in three other functionals. The main method differed from 6 less certain values, among them Ru's only two, by a factor of 2.3 on average. We found no measurement for Rh, Ir or a compound.", "host": {"formula": "Al3Y", "structure": "D019", "space group": "P6_3/mmc (194)", "a, b and c in r²SCAN, Å": [6.298, 6.298, 4.569]}, "defects": [{"defect": "O between the sites", "the added resistivity in the dilute limit, in µΩ·cm per at.%, as a mean over directions": {"r²SCAN": 36.5, "PBEsol": 37.4, "RPBE": 38.0, "LAK": 35.5}, "the methods' range, as % of their mean": 7, "that resistivity along each axis, in r²SCAN": {"a": 49.5, "c": 10.5}, "that resistivity from the small cell, in r²SCAN": {"relaxed": 36.3}, "the relaxed defect, in r²SCAN": {"nearest atoms' distances from it, Å (and those of their sites in the perfect crystal)": ["2 Al at 1.83 (1.78)"], "largest move of a host atom, Å": 0.09, "swelling of the crystal at a fixed number of sites, Å³, from the stress": 2.9}, "search": {"starts": 7, "of which ended in this form": 2, "next lowest ends, in r²SCAN": [{"eV higher, in the large cell": 0.1, "nearest atoms": {"Al": 3, "Y": 2}, "shortest distance, Å": 1.97}, {"eV higher, in the small cell": 0.4, "nearest atoms": {"Al": 2}, "shortest distance, Å": 1.81}, {"eV higher, in the small cell": 0.5, "nearest atoms": {"Al": 3, "Y": 1}, "shortest distance, Å": 1.84}]}}, {"defect": "O bound to a vacancy on the Y site", "the added resistivity in the dilute limit, in µΩ·cm per at.%, as a mean over directions": {"r²SCAN": 61.3, "PBEsol": 61.8, "RPBE": 61.5, "LAK": 59.9}, "the methods' range, as % of their mean": 3, "that resistivity along each axis, in r²SCAN": {"a": 81.9, "c": 20.2}, "that resistivity from the small cell, in r²SCAN": {"relaxed": 59.9, "with the host's atoms left on their sites": 62.3}, "the relaxed defect, in r²SCAN": {"nearest atoms' distances from it, Å (and those of their sites in the perfect crystal)": ["3 Al at 1.88 (2.06)"], "largest move of a host atom, Å": 0.23, "distance from the site's middle, Å": 2.32, "swelling of the crystal at a fixed number of sites, Å³, from the stress": -8.8, "Bader charge, e": -1.85, "host atoms' median Bader charges, e": {"Y": 1.43, "Al": -0.48}}, "search": {"starts": 10, "of which ended in this form": 1, "next lowest ends, in r²SCAN": [{"eV higher, in the small cell": 0.44, "nearest atoms": {"Al": 3}, "shortest distance, Å": 1.82}, {"eV higher, in the small cell": 0.47, "nearest atoms": {"Al": 4}, "shortest distance, Å": 1.86}, {"eV higher, in the small cell": 0.75, "nearest atoms": {"Al": 3}, "shortest distance, Å": 1.84}]}}, {"defect": "O in a hole 2.4 Å from a vacancy on the Al site", "the added resistivity in the dilute limit, in µΩ·cm per at.%, as a mean over directions": {"r²SCAN": 64.0, "PBEsol": 63.4, "RPBE": 64.4, "LAK": 62.0}, "the methods' range, as % of their mean": 4, "that resistivity along each axis, in r²SCAN": {"a": 84.4, "c": 23.4}, "that resistivity from the small cell, in r²SCAN": {"relaxed": 64.3, "with the host's atoms left on their sites": 66.8}, "the relaxed defect, in r²SCAN": {"nearest atoms' distances from it, Å (and those of their sites in the perfect crystal)": ["2 Al at 1.87 (1.90)", "2 Y at 2.31 (2.31)"], "largest move of a host atom, Å": 0.1, "distance from the site's middle, Å": 2.42, "swelling of the crystal at a fixed number of sites, Å³, from the stress": -0.1, "Bader charge, e": -1.73, "host atoms' median Bader charges, e": {"Y": 1.43, "Al": -0.48}}, "search": {"starts": 8, "of which ended in this form": 1, "next lowest ends, in r²SCAN": [{"eV higher, in the large cell": 0.08, "nearest atoms": {"Al": 1}, "shortest distance, Å": 1.81}, {"eV higher, in the large cell": 0.43, "nearest atoms": {"Al": 2, "Y": 1}, "shortest distance, Å": 1.79}, {"eV higher, in the large cell": 0.48, "nearest atoms": {"Al": 2, "Y": 1}, "shortest distance, Å": 1.79}]}}], "where it sits": {"about": "Each place's energy over the lowest one's, in eV, with any host atom that it replaces returned to the crystal. Vibrations are left out, and this doesn't say how much dissolves. The energies depend on the host's chemical potentials, and are given at the two outer bounds, where one of its own point defects costs nothing. A compound that forms a second phase first can stop an eV or more short of either. A functional is left out if those defects lack it, or if in it they would form by themselves. A place that is lowest at both bounds is lowest at any composition, and otherwise these don't settle it.", "at the bound that is rich in Al": {"between the sites": {"r²SCAN": 0.0, "PBEsol": 0.0, "RPBE": 0.0}, "bound to a vacancy on the Y site": {"r²SCAN": 0.06, "PBEsol": 0.31, "RPBE": 0.08}, "in a hole 2.4 Å from a vacancy on the Al site": {"r²SCAN": 1.58, "PBEsol": 1.54, "RPBE": 1.33}}, "at the bound that is rich in Y": {"between the sites": {"r²SCAN": 0.0, "PBEsol": 0.0, "RPBE": 0.0}, "bound to a vacancy on the Y site": {"r²SCAN": 3.61, "PBEsol": 3.36, "RPBE": 3.15}, "in a hole 2.4 Å from a vacancy on the Al site": {"r²SCAN": 0.4, "PBEsol": 0.53, "RPBE": 0.31}}, "halfway between those": {"between the sites": {"r²SCAN": 0.0, "PBEsol": 0.0, "RPBE": 0.0}, "bound to a vacancy on the Y site": {"r²SCAN": 1.84, "PBEsol": 1.84, "RPBE": 1.62}, "in a hole 2.4 Å from a vacancy on the Al site": {"r²SCAN": 0.99, "PBEsol": 1.03, "RPBE": 0.82}}}, "series": ["The resistivity of O between the sites in conductors for wiring", "The resistivity of foreign atoms between the sites of Al3Y", "The resistivity of O in place of an atom in conductors for wiring", "The resistivity of foreign atoms on the Y site of Al3Y", "The resistivity of foreign atoms on the Al site of Al3Y"], "structures, in r²SCAN": {"crystal": {"primitive vectors, Å": [[0.0, 0.0, 4.5685], [6.2984, 0.0, 0.0], [-3.1492, 5.4545, 0.0]], "atoms, Å": ["Y 0 3.6364 1.1421", "Y 3.1492 1.8182 3.4264", "Al 0 1.5817 3.4264", "Al 1.7794 4.6637 3.4264", "Al -1.7794 4.6637 3.4264", "Al 3.1492 3.8728 1.1421", "Al 1.3698 0.7909 1.1421", "Al 4.9286 0.7909 1.1421"], "supercell, in primitive vectors": [[4, 0, 0], [0, 3, 0], [0, 0, 3]]}, "O between the sites": {"place in the crystal, Å": [3.149, 0.802, 1.142], "nearest atoms, from there": ["O 0 0 0", "Al -1.83 -0.017 0", "Al 1.83 -0.017 0", "Y 0 0.992 2.271", "Y 0 0.992 -2.271", "Y 0 -2.603 0", "Al 0 3.162 0", "Al 1.826 -1.633 2.321", "Al -1.826 -1.633 2.321", "Al 1.826 -1.633 -2.321", "Al -1.826 -1.633 -2.321", "Al 3.14 -2.396 0", "Al -3.14 -2.396 0", "Al -3.14 0.771 2.275", "Al 3.14 0.771 2.275", "Al -3.14 0.771 -2.275", "Al 3.14 0.771 -2.275", "Y -3.162 2.845 0", "Y 3.162 2.845 0", "Al 4.584 -0.004 0", "Al -4.584 -0.004 0", "Al -1.374 3.863 2.288", "Al 1.374 3.863 2.288", "Al -1.374 3.863 -2.288", "Al 1.374 3.863 -2.288"]}, "O bound to a vacancy on the Y site": {"place in the crystal, Å": [0.0, 3.636, 1.142], "nearest atoms, from there": ["O 0 0 -2.325", "Al 0 -1.835 2.225", "Al 1.59 0.918 2.225", "Al -1.59 0.918 2.225", "Al 0 -1.873 -2.202", "Al 1.622 0.936 -2.202", "Al -1.622 0.936 -2.202", "Al 3.016 0.145 -0.002", "Al 1.383 -2.684 -0.002", "Al -1.633 2.54 -0.002", "Al 1.633 2.54 -0.002", "Al -3.016 0.145 -0.002", "Al -1.383 -2.684 -0.002", "Y 3.192 -1.843 2.325", "Y 0 3.685 2.325", "Y -3.192 -1.843 2.325", "Y 3.256 -1.88 -2.311", "Y 0 3.76 -2.311", "Y -3.256 -1.88 -2.311", "Y 0 0 4.669", "Y 0 0 -4.708", "Al -3.081 3.348 2.27", "Al 1.359 -4.342 2.27", "Al 4.44 0.994 2.27", "Al 3.081 3.348 2.27", "Al -4.44 0.994 2.27", "Al -1.359 -4.342 2.27"]}, "O in a hole 2.4 Å from a vacancy on the Al site": {"place of the site that lost its atom, Å": [0.0, 1.582, 3.426], "nearest atoms, from there": ["O 0 2.422 0", "Al 1.376 -2.287 0", "Al -1.376 -2.287 0", "Al 1.362 -0.788 -2.268", "Al -1.362 -0.788 -2.268", "Al 1.362 -0.788 2.268", "Al -1.362 -0.788 2.268", "Y 0 2.034 -2.282", "Y 0 2.034 2.282", "Y 3.232 0.205 0", "Y -3.232 0.205 0", "Al 1.754 3.077 0", "Al -1.754 3.077 0", "Al 0 -3.156 -2.282", "Al 0 -3.156 2.282", "Al 3.121 2.277 -2.265", "Al -3.121 2.277 -2.265", "Al 3.121 2.277 2.265", "Al -3.121 2.277 2.265", "Al 0 -0.02 4.574", "Al 0 -0.02 -4.574", "Y 3.155 -3.396 -2.282", "Y -3.155 -3.396 -2.282", "Y 3.155 -3.396 2.282", "Y -3.155 -3.396 2.282", "Y 0 -5.167 0", "Y 0 5.791 0"]}}, "run_times": ["r²SCAN relaxation of the perfect crystal in our DFT code (8 atoms): 15 s on 8 vCPUs (AMD EPYC).", "r²SCAN relaxations from several starts, without symmetry, in our DFT code, 5 runs (72 to 73 atoms): 375 to 2,901 s each on 16 vCPUs (Intel Xeon, Intel Xeon 6975P-C).", "r²SCAN relaxation in our DFT code, 7 runs (288 to 289 atoms): 155 to 1,272 s each on 16 vCPUs (AMD EPYC, Intel Xeon, Intel Xeon 6975P-C).", "r²SCAN search for lower electronic states in our DFT code, 3 runs (72 to 73 atoms): 170 to 696 s each on 16 vCPUs (AMD EPYC, Intel Xeon).", "PBEsol stresses of the perfect crystal, for its volume, in our DFT code (8 atoms): 25 s on 8 vCPUs (AMD EPYC).", "PBEsol search for lower electronic states in our DFT code, 3 runs (72 to 73 atoms): 123 to 223 s each on 16 vCPUs (AMD EPYC, Intel Xeon 6975P-C).", "RPBE stresses of the perfect crystal, for its volume, in our DFT code (8 atoms): 26 s on 8 vCPUs (AMD EPYC).", "RPBE search for lower electronic states in our DFT code, 3 runs (72 to 73 atoms): 134 to 454 s each on 16 vCPUs (AMD EPYC, Intel Xeon, Intel Xeon Platinum 8488C).", "r²SCAN residual resistivity in our DFT code, in which at least one calculation stopped for want of memory, 3 runs: 105 to 142 s each on 16 vCPUs (AMD EPYC, Intel Xeon).", "r²SCAN residual resistivity in our DFT code, 3 runs (288 to 289 atoms): 41 to 56 s each on one H100.", "PBEsol residual resistivity in our DFT code, in which at least one calculation stopped for want of memory, 3 runs: 103 to 168 s each on 16 vCPUs (AMD EPYC, AMD EPYC 9755, Intel Xeon).", "PBEsol residual resistivity in our DFT code, 3 runs (288 to 289 atoms): 31 to 37 s each on one H100.", "RPBE residual resistivity in our DFT code, in which at least one calculation stopped for want of memory, 3 runs: 110 to 181 s each on 16 vCPUs (Intel Xeon, Intel Xeon 6975P-C).", "RPBE residual resistivity in our DFT code, 3 runs (288 to 289 atoms): 34 to 40 s each on one H100.", "LAK stresses of the perfect crystal, for its volume, in our DFT code (8 atoms): 49 s on 8 vCPUs (Intel Xeon).", "LAK residual resistivity in our DFT code, in which at least one calculation stopped for want of memory, 3 runs: 71 to 233 s each on 16 vCPUs (AMD EPYC, Intel Xeon, Intel Xeon 6975P-C).", "LAK residual resistivity in our DFT code, 3 runs (288 to 289 atoms): 53 to 58 s each on one H100.", "r²SCAN residual resistivity in our DFT code, 5 runs (72 to 73 atoms): 65 to 388 s each on 16 vCPUs (AMD EPYC, Intel Xeon, Intel Xeon Platinum 8488C).", "r²SCAN single point on the perfect supercell in our DFT code, 2 runs (72 to 288 atoms): 18 to 87 s each on 16 vCPUs (AMD EPYC).", "PBEsol single point on the perfect supercell in our DFT code (288 atoms): 58 s on 16 vCPUs (AMD EPYC).", "RPBE single point on the perfect supercell in our DFT code (288 atoms): 57 s on 16 vCPUs (AMD EPYC).", "r²SCAN stresses of the perfect crystal, for its volume, in our DFT code (8 atoms): 35 s on 8 vCPUs (AMD EPYC)."]}